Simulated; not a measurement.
{"formula": "GeSe", "space_group": "Pnma", "property": "a U for most anions' p and metals' d shells, and the gap", "method": {"name": "ACBN0, starting from the crystal as relaxed in r²SCAN+rVV10", "program": "Octopus 16.4; Quantum ESPRESSO 7.5", "run_in": "PBEsol+U by ACBN0", "as_run": ["Octopus calculated a U, less its J, for each shell below, from its own orbitals and occupations by ACBN0, self-consistently in PBEsol, without spin or spin–orbit coupling and with no atom moved."], "by_quantity": ["band gap: PBEsol with ACBN0's U's"], "in_general": "ACBN0 gives most anions' p shells and most metals' filled or filling d shells a U, from their Hartree–Fock energy, self-consistently in PBEsol without spin–orbit coupling. Its orbitals aren't orthogonalised, which can change gaps by 1 eV. A magnet starts from its ground state's order, and its orbitals' states aren't searched. On 67 crystals, four magnetic, our tests missed measured gaps by 0.5 eV on average, and by up to 2.4. Octopus calculates the U's and the bands, and Quantum ESPRESSO checks the gap with the same U's. Our own scripts read the gaps from them."}, "notes": ["Octopus calculated a U, less its J, for each shell below, from its own orbitals and occupations by ACBN0, self-consistently in PBEsol, without spin or spin–orbit coupling and with no atom moved.", "Hubbard U: Ge 3d 20.76 and Se 4p 2.88 eV. No other shell gets one. A state counts towards a U by its share on that shell, so the U is smaller, often by half, where the shell's band mixes with another.", "The band edges were sought on the k-mesh, and at the ground state's own edges and nearest valleys."], "values": {"band_gap_by_ACBN0_in_eV": 1.01, "mean_U_of_the_most_electronegative_anion's_p_shell_by_ACBN0_in_eV": 2.9}, "structure": {"cell": {"a": 10.957, "b": 3.798, "c": 4.547}, "sites": [["Ge", "4c", 0.1242, 0.25, 0.1164], ["Se", "4c", 0.3518, 0.25, 0.9896]], "relaxed_in": "r²SCAN+rVV10", "starting_structure": "a measured one from the Crystallography Open Database"}, "notes_on_the_results": {"notes": ["Band gap: those U's give 1.01 eV (Quantum ESPRESSO, which checks it, gives 1.02 eV). It is direct. In plain PBEsol, on the same structure, the gap is 0.78 eV."]}, "run_times": {"this_calculation": ["Octopus, PBEsol ACBN0 self-consistent DFT+U ground state with a second run without U (8 atoms, 32 k-points, 22×28×66 real-space grid): 8.3 min on 16 vCPUs (AMD EPYC)."]}}